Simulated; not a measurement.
{"conductor": "Ta (bcc)", "boundary": "Σ9 (110) twist boundary", "disorientation_deg": 38.9, "series": ["The resistance of grain boundaries in Ta (bcc): twist on (110)", "The resistance of the Σ9 (110) twist boundary in cubic conductors"], "method": "Landauer transmission at zero bias between two semi-infinite perfect crystals, from plane-wave PAW DFT in our DFT code, in r²SCAN, PBEsol, LAK (the meta-GGA of Lebeda, Aschebrock and Kümmel) and PBEsol+SOC (with spin–orbit coupling), all on one structure. The junction's potential comes from a slab of 189 atoms, with about 15 Å or more of each crystal, k-points that span 38 Å or more, a Gaussian smearing of 0.1 eV and no search for lower electronic states. Each crystal's potential comes from a bulk run of its own. The plane waves fade out smoothly around 330 eV in r²SCAN, 300 eV in PBEsol, 570 eV in LAK and 300 eV in PBEsol+SOC. The conductance per area, G, is averaged over the electrons' energies at 300 K, with the atoms at rest, and is summed over 286 inequivalent k-points in r²SCAN, which the program refined. With G₁ and G₂ the perfect crystals' ballistic conductances, the specific resistance is 1/G − (1/G₁ + 1/G₂)/2, a formula that takes the arriving electrons' directions to be randomised. 1 fΩ m² is 10⁻¹⁵ Ω m². In r²SCAN, PBEsol, LAK and PBEsol+SOC we left out the program's second self-consistent run, at 300 K and on refined k-points.", "structure_found_by": "The clean boundary is flat, ordered and at 0 K. 12,702 trials on interatomic potentials, ranked by the learned potential PET-MAD, proposed its forms. r²SCAN relaxed the best in a periodic bicrystal, whose boundaries are about 15 Å apart, and this is the lowest that ended soundly, or the simplest that ties with it. It was then set between two perfect crystals at r²SCAN's lattice, which were held at the offset of that bicrystal's grains, and r²SCAN relaxed the 21 Å between them again, in a slab with about 7 Å or more of each.", "tests": "On 15 ordered grain boundaries in 11 conductors, 25 Å of each crystal in the slab changed the resistance by at most 0.5%. Relaxing a region about 10 Å thicker around each of those boundaries changed its resistance by at most 2%. As a second code, SIESTA with TBtrans repeated 200 of our smaller ordered boundaries in PBEsol, on the same structures and by the same formula. Of those, 95 had a guest, and 183 were drawn at random. It gave no result on 2 more. Our DFT code's whole resistance differed from SIESTA's by a median 1.3%, and by at most 20%.", "lab_check": "This method missed its lab check. As a share of what measured polycrystals show for each boundary crossed, which is itself uncertain by up to twofold, the median resistance of clean coincidence boundaries was about 90% in Al, 20% in Cu and 20% in Ni. Against less certain measurements it was about 50% in Au and 80% in Mo. Aluminium's coherent twin resisted 9 times as much as in its one measurement, in each of two programs. Earlier studies by this method missed too, as real boundaries in bulk metals resisted more than the calculated ones.", "doubts": ["Some of these results are doubtful; see the notes after them."], "results": {"r²SCAN": {"specific_resistance_fOhm_m2": 1.03, "conductance_per_fOhm_m2": 0.6209, "perfect_crystal's_ballistic_conductance_per_fOhm_m2": 1.71, "percent_of_channels_reflected": 63.7, "percent_that_must_reflect_for_want_of_a_channel_at_the_same_wavevector_of_this_cell": 6.0, "program's_estimate_of_the_k_sum's_error_in_the_conductance_percent": 0.7}, "PBEsol": {"specific_resistance_fOhm_m2": 0.981, "conductance_per_fOhm_m2": 0.6455, "perfect_crystal's_ballistic_conductance_per_fOhm_m2": 1.76, "percent_of_channels_reflected": 63.3, "percent_that_must_reflect_for_want_of_a_channel_at_the_same_wavevector_of_this_cell": 7.0, "program's_estimate_of_the_k_sum's_error_in_the_conductance_percent": 0.6}, "LAK": {"specific_resistance_fOhm_m2": 1.1, "conductance_per_fOhm_m2": 0.5833, "perfect_crystal's_ballistic_conductance_per_fOhm_m2": 1.63, "percent_of_channels_reflected": 64.2, "percent_that_must_reflect_for_want_of_a_channel_at_the_same_wavevector_of_this_cell": 6.0, "program's_estimate_of_the_k_sum's_error_in_the_conductance_percent": 0.7}, "PBEsol+SOC": {"specific_resistance_fOhm_m2": 0.995, "conductance_per_fOhm_m2": 0.6382, "perfect_crystal's_ballistic_conductance_per_fOhm_m2": 1.75, "percent_of_channels_reflected": 63.5, "percent_that_must_reflect_for_want_of_a_channel_at_the_same_wavevector_of_this_cell": 7.0, "program's_estimate_of_the_k_sum's_error_in_the_conductance_percent": 0.7}}, "range_across_methods_as_percent_of_their_mean": 11.7, "resistivity_that_one_such_boundary_across_a_line_every_10_nm_would_add_uOhm_cm": {"r²SCAN": 10.3, "PBEsol": 9.81, "LAK": 11.0, "PBEsol+SOC": 9.95}, "copper_calculated_likewise": {"boundary": "Σ5 (210)[001] symmetric tilt boundary", "specific_resistance_fOhm_m2": {"r²SCAN": 0.142, "PBEsol": 0.14, "LAK": 0.146}, "this_boundary's_over_that": {"r²SCAN": 7.3, "PBEsol": 7.0, "LAK": 7.5}}, "the_boundary": {"about": "In r²SCAN, for the clean boundary in the periodic bicrystal. A bond joins atoms within 3.99 Å. An atom is disturbed if its neighbours lie, as a root mean square, over a tenth of the shortest bond from their places in either grain.", "lattice_constants_A": [3.305, 3.305, 3.305], "energy_J_m2": 0.565, "excess_volume_A3_per_A2": 0.06, "repeat's_area_A2": 69.5, "the_boundary's_plane_is": "no mirror or glide plane", "disturbed_atoms_per_nm2": 56.1, "net_bonds_missing_per_nm2": 0.0, "shortest_distances_A": {"bicrystal": {"Ta–Ta": 2.8}, "bulk": {"Ta–Ta": 2.86}}}, "its_electrons": {"method": "r²SCAN", "percent_reflected_at_0.15_eV_below_the_Fermi_level_at_it_and_0.15_eV_above": [61, 64, 68], "least_and_most_Bader_charge_e": {"between_the_crystals": {"Ta": [-0.07, 0.05]}, "in_the_lower_crystal": {"Ta": 0.0}}}, "structure": {"repeat_in_the_plane_A": [[7.0106, 4.9572, 0.0], [-7.0106, 4.9572, 0.0]], "lower_crystal": {"fills_the_heights_below_A": 4.7, "vectors_A": [[0.779, -2.754, 0.0], [2.3369, 1.6524, 0.0], [-1.5579, 0.5508, 2.3369]], "atoms_A": [["Ta", 2.726, 5.233, 8.205]]}, "atoms_between_A": [["Ta", 4.288, 4.686, 5.879], ["Ta", -0.385, 1.381, 5.879], ["Ta", 1.952, 3.033, 5.878], ["Ta", -1.951, 6.881, 5.879], ["Ta", 0.385, 8.534, 5.878], ["Ta", -4.289, 5.229, 5.879], ["Ta", -1.168, 4.13, 5.863], ["Ta", 1.168, 5.784, 5.863], ["Ta", -3.506, 2.479, 5.863], ["Ta", 2.727, 5.228, 8.199], ["Ta", -0.39, 6.34, 8.199], ["Ta", 5.843, 4.131, 8.205], ["Ta", 1.949, 7.994, 8.201], ["Ta", 3.504, 2.478, 8.205], ["Ta", -1.948, 1.922, 8.203], ["Ta", 0.388, 3.573, 8.202], ["Ta", 1.168, 0.826, 8.207], ["Ta", -2.725, 4.687, 8.203], ["Ta", 1.168, 5.784, 10.468], ["Ta", -1.169, 4.13, 10.475], ["Ta", -3.504, 2.48, 10.475], ["Ta", 4.387, 4.748, 10.574], ["Ta", -2.05, 6.819, 10.574], ["Ta", 2.047, 3.095, 10.575], ["Ta", 0.29, 8.473, 10.575], ["Ta", -4.384, 5.162, 10.577], ["Ta", -0.289, 1.448, 10.577], ["Ta", 2.43, 5.028, 12.869], ["Ta", -0.093, 6.539, 12.869], ["Ta", -2.427, 4.889, 12.889], ["Ta", -2.246, 1.722, 12.889], ["Ta", 0.094, 3.373, 12.89], ["Ta", 2.243, 8.195, 12.89], ["Ta", 4.674, 3.305, 12.979], ["Ta", 2.342, 1.649, 12.987], ["Ta", -0.006, 0.004, 12.987], ["Ta", 2.345, 6.61, 15.24], ["Ta", -0.008, 4.958, 15.24], ["Ta", 0.007, 8.262, 15.248], ["Ta", 4.674, 4.964, 15.248], ["Ta", 2.33, 3.306, 15.248], ["Ta", -2.337, 6.604, 15.249], ["Ta", -2.337, 3.305, 15.248], ["Ta", -4.666, 4.958, 15.256], ["Ta", -0.008, 1.653, 15.256], ["Ta", -0.006, 6.606, 17.51], ["Ta", 2.342, 4.962, 17.51], ["Ta", 4.673, 3.306, 17.518], ["Ta", -4.768, 3.374, 17.606], ["Ta", 0.094, 3.237, 17.606], ["Ta", -2.428, 1.722, 17.608], ["Ta", -2.246, 4.889, 17.608], ["Ta", -4.581, 6.539, 17.627], ["Ta", -0.093, 0.072, 17.627], ["Ta", 2.626, 6.406, 19.919], ["Ta", -0.289, 5.162, 19.919], ["Ta", 2.047, 3.515, 19.921], ["Ta", 0.29, 8.053, 19.921], ["Ta", -2.624, 6.819, 19.922], ["Ta", 4.96, 4.749, 19.922], ["Ta", -3.504, 4.131, 20.022], ["Ta", -1.169, 2.48, 20.022], ["Ta", 1.168, 0.827, 20.029], ["Ta", 1.168, 5.784, 22.289], ["Ta", 3.504, 4.132, 22.292], ["Ta", -1.168, 7.436, 22.292], ["Ta", -1.948, 4.687, 22.294], ["Ta", -2.726, 1.924, 22.294], ["Ta", -5.063, 3.574, 22.295], ["Ta", 0.389, 3.037, 22.295], ["Ta", -4.283, 6.34, 22.297], ["Ta", -0.391, 0.271, 22.297], ["Ta", 5.059, 4.687, 24.617], ["Ta", -1.168, 2.48, 24.633], ["Ta", -0.385, 5.23, 24.617], ["Ta", 0.385, 7.992, 24.618], ["Ta", 1.168, 0.827, 24.633], ["Ta", 1.952, 3.577, 24.618], ["Ta", 2.722, 6.339, 24.617], ["Ta", -3.506, 4.131, 24.633], ["Ta", -2.723, 6.881, 24.617]], "upper_crystal": {"fills_the_heights_above_A": 25.796, "vectors_A": [[2.3369, -1.6524, 0.0], [0.779, 2.754, 0.0], [-1.5579, -0.5508, 2.3369]], "atoms_A": [["Ta", -7.4, 5.234, 22.291]]}}, "notes_on_the_results": {"doubts": ["Its disturbed atoms lie in separate layers, or spread over more than 9 Å, so it may include a fault beside the named boundary, and its values are those of the whole."]}, "run_times": ["r²SCAN relaxation between two leads, in our DFT code (135 atoms): 201 s on 32 vCPUs (AMD EPYC).", "r²SCAN transmission in our DFT code (189 atoms): 248 s on one H100.", "PBEsol transmission in our DFT code (189 atoms): 332 s on one H100.", "LAK transmission in our DFT code (189 atoms): 353 s on one H100.", "PBEsol+SOC transmission in our DFT code (189 atoms): 2,435 s on one H100."]}